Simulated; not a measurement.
{"formula": "SrPd2F6", "space_group": "C2/m", "property": "relaxed structure and formation energy", "method": {"name": "r²SCAN+rVV10", "program": "dft", "known_error": "On layered crystals in our tests, it missed measured formation enthalpies by 0.08 eV per atom and volumes by 1.9% on average; but in 131 F-rich crystals, r²SCAN+rVV10, mostly without a U, made every volume smaller than the measured one, by 6% on average. Its competing phases and elements may have used any of our builds. Put on one zero, their energies agreed within 0.13 meV per atom in nine of ten, but about one magnetic run in fifty ended in another state."}, "notes": ["A learned potential took the relaxation's first steps, and DFT finished it. No distortion of lower symmetry was looked for, except any that an order of spins or orbitals brings, so the crystal may be unstable against one.", "The hull is built from a list of measured and predicted phases of these elements, in the same method. Most of those were relaxed by a learned potential and then loosely by DFT, which in a few left the potential's cell as it was.", "In our tests the cohesive energies of 22 transition metals missed by 0.4 eV per atom on average, and a compound carries its elements' errors in proportion.", "A label such as F1 counts that element's sites, in the structure's order.", "Our list of phases has no other structure of this formula, so none was compared."], "caution": "Some of these results are doubtful; see the notes after them.", "structure": {"cell": {"a": 12.761, "b": 4.03, "c": 5.48, "beta": 94.3}, "sites": [["Sr", "2a", 0, 0, 0], ["Pd", "4i", 0.2814, 0, 0.738], ["F", "4i", 0.1292, 0, 0.7015], ["F", "4i", 0.2056, 0, 0.216], ["F", "4i", 0.4358, 0, 0.781]], "relaxed_in": "r²SCAN+rVV10", "before_relaxation": {"source": "a calculated one from the Alexandria database", "space_group": "C2/m", "cell": {"a": 13.124, "b": 4.114, "c": 5.816, "beta": 99.56}, "sites": [["Sr", "2a", 0, 0, 0], ["Pd", "4i", 0.2617, 0, 0.7452], ["F", "4i", 0.1097, 0, 0.6981], ["F", "4i", 0.2232, 0, 0.2137], ["F", "4i", 0.417, 0, 0.8113]]}}, "values": {"formation_energy_eV_per_atom": -2.245, "energy_above_hull_meV_per_atom": 137, "cohesive_energy_eV_per_atom": 4.04, "band_gap_eV": 0.59, "gap_is_direct": false, "least_direct_gap_eV": 0.85, "density_g_per_cm3": 4.9, "volume_Å3_per_atom": 15.61, "magnetic_order": "none", "dimensions_of_bonding": 2, "is_polar": false, "nearest_neighbours_Å": {"Pd–F": 1.94, "Sr–F": 2.41}, "neighbours": {"Sr": "8 F (2 at 2.41, 4 at 2.45 and 2 at 2.80 Å)", "Pd": "5 F (4 at 1.94 to 2.04 and 1 at 2.86 Å) [PdF₄ square, angles 85 to 95°; 1 more F at 2.95 Å]", "F1": "1 Pd at 1.94 Å and 1 Sr at 2.41 Å", "F2": "3 Pd (2 at 2.04 and 1 at 2.86 Å, the nearest two 164° apart) and 1 Sr at 2.80 Å", "F3": "1 Pd at 1.97 Å and 2 Sr at 2.45 Å"}, "shortest_distances_of_other_pairs_Å": {"Pd–Pd": 3.35, "Sr–Pd": 3.65}, "lowest_mixture_of_other_formulas": [{"formula": "SrPdF4", "space_group": "I4/mcm", "share_of_atoms": 0.667, "formation_energy_eV_per_atom": -2.858, "structure_is_from": "the Materials Project"}, {"formula": "PdF2", "space_group": "Pa-3", "share_of_atoms": 0.333, "formation_energy_eV_per_atom": -1.429, "structure_is_from": "the Materials Project"}], "energy_above_that_mixture_meV_per_atom": 137}, "notes_on_the_results": {"notes": ["With a gap as narrow as this crystal's, r²SCAN+rVV10 can put the wrong valley lowest, as it does in Ge.", "Through its 8 F, Sr shares edges with 2 Sr and 6 Pd. Through its 5 F, Pd shares edges with 3 Sr and 2 Pd, and corners with 2 Pd (Pd–F–Pd 164°).", "The strongest bonds, judged by their lengths, form layers, and the shortest contact between those is F–F at 2.90 Å.", "The formation energy is relative to fcc Sr (ferromagnetic in r²SCAN+rVV10, unlike the real metal; the moments lower that metal by about 8 meV per Sr atom), fcc Pd (ferromagnetic in r²SCAN+rVV10, unlike the real metal; the moments lower that metal by about 10 meV per Pd atom) and F₂ molecules.", "The PdF₂ in the mixture lies 18 meV per atom below its usual form, which is in space group P4_2/mnm (COD 2310524).", "No moments survive from a start with parallel spins.", "The band gap is indirect, from a point near k = (0.28, 0.24, 0.45) to Γ. The least direct gap lies at Γ. Here k is in the reciprocal axes of the conventional cell.", "In our tests on compounds of Rh, Ir, Pd, Pt or Au with oxygen or a halogen, so narrow a gap in r²SCAN+rVV10 was typically 45 to 65% narrower than HSE06's, which may itself be too wide."]}, "run_times": {"relaxation_and_ground_state": ["The learned potential PET-MAD, first guess at the structure, which DFT may not use (9 atoms): 18 s on 4 vCPUs (AMD EPYC).", "r²SCAN+rVV10 single point (9 atoms, 72 k-points, spin-polarised): 12 s on 4 vCPUs (AMD EPYC).", "r²SCAN+rVV10 single point (9 atoms, 384 k-points): 8 s on 16 vCPUs (AMD EPYC).", "r²SCAN+rVV10 relaxation, 3 runs (9 atoms): from 7 s (144 k-points, 2 steps) to 13 s (144 k-points, 11 steps) on 16 vCPUs (AMD EPYC), summing to 29 s.", "r²SCAN+rVV10 single point with band energies (9 atoms, 162 k-points, bands at 226 k-points): 7 s on 16 vCPUs (AMD EPYC).", "r²SCAN+rVV10 single point with band energies (9 atoms, 162 k-points, bands at 20 k-points): 11 s on 4 vCPUs (AMD EPYC).", "Together these used 14 vCPU-minutes."]}}